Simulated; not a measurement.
{"formula": "KNiRhF6", "space_group": "Imma", "property": "refractive index and optical absorption", "method": {"name": "r²SCAN+U by independent particles, moved to HSE06's gap, without excitons, local fields, phonons or spin–orbit coupling", "program": "dft", "known_error": "We have no test on magnets, and in our tests on 54 other crystals with direct gaps over 1.2 eV, it missed the refractive index measured below the gap by 3% on average."}, "notes": ["In a magnet one shift for all transitions is crude, and those within an ion's own shell, which colour many such crystals, are missing.", "The onsets share the error of HSE06's gap. In our tests on 44 magnetic insulators of 3d metals, HSE06 missed the measured gap, mostly an edge of absorption, by 0.7 eV on average, and was usually too wide.", "The remaining notes are on the crystal's structure and ground state.", "In our tests on five chlorides and bromides, the gap in r²SCAN with a U was up to 1.5 eV too narrow. We have tested no fluoride, whose gap may be several eV too narrow.", "r²SCAN+U can choose the wrong magnetic order, or give one to a crystal that really has none."], "structure": {"cell": {"a": 7.209, "b": 7.201, "c": 10.357}, "sites": [["K", "4e", 0, 0.25, 0.5845], ["Ni", "4c", 0.25, 0.25, 0.25], ["Rh", "4a", 0, 0, 0], ["F", "4e", 0, 0.25, 0.3214], ["F", "4e", 0, 0.25, 0.9197], ["F", "16j", 0.2064, 0.0469, 0.1209]], "relaxed_in": "r²SCAN+U (U = 2.4 eV on Ni)", "starting_structure": "a calculated one from the Alexandria database"}, "values": {"refractive_index_at_long_wavelengths": 1.58, "electronic_permittivity": 2.5, "refractive_index_at_589_nm": 1.61, "refractive_index_at_589_nm_by_polarisation": {"along a": 1.6, "along b": 1.65, "along c": 1.58}, "birefringence_at_long_wavelengths": 0.045, "birefringence_at_589_nm": 0.064, "abbe_number": 29, "onset_of_direct_absorption_at_1_per_μm_eV": 3.9, "onset_above_band_gap_eV": 0.23, "onset_of_direct_absorption_at_10_per_μm_eV": 4.29, "direct_absorption_at_589_nm_per_μm": 0, "efficiency_of_an_ideal_solar_cell_0.5_μm_thick_by_direct_absorption_percent": 0.1}, "ground_state": {"method": "r²SCAN+U", "program": "dft", "energy_above_hull_meV_per_atom": 16, "magnetic_order": "antiferromagnetic"}, "notes_on_the_results": {"notes": ["Every transition is moved up by 1.77 eV, which makes the least direct gap 3.67 eV, as in HSE06. That is also its band gap.", "The transition across r²SCAN+U's least direct gap, at Γ, is forbidden or nearly so: its Kane energy 2|p|²/m is under 0.01 eV. No transition at that point up to 3.0 eV higher has a mean Kane energy of 1 eV.", "Some polarisation reaches 1 per μm at 3.88 eV, and at 4.61 eV all of them do, a spread of 0.73 eV. By axis, it is first reached at 4.61 eV along a, 3.88 eV along b and 4.53 eV along c.", "Up to 11 eV, the mean ε₂, smoothed by 0.1 eV, has peaks of 1.1 at 4.4 eV, 1.0 at 6.3 eV, 2.0 at 7.9 eV and 2.3 at 9.5 eV."]}, "run_times": {"this_property": ["HSE06 single point with band energies (18 atoms, 3×3×3 k-mesh, bands at 5 k-points, spin-polarised): 3.4 min on 16 vCPUs (Intel Xeon).", "r²SCAN+U single point with independent-particle optics (18 atoms, 5×5×5 k-mesh, 163 bands, k·p interpolation between the k-points, spin-polarised): 96 s on 16 vCPUs (Intel Xeon).", "r²SCAN+U single point with independent-particle optics (18 atoms, 5×5×5 k-mesh, 1 k-point for the optics, 47 empty bands, spin-polarised): 72 s on 16 vCPUs (Intel Xeon).", "Together these used 99 vCPU-minutes."]}}